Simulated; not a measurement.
{"material": "amorphous Nb₂O₅ on monolayer MoS₂", "family": "amorphous insulators on monolayer channels", "design": {"channel": "MoS2", "host": "Nb", "guest": null, "share": 0.3, "nitrogen": 0}, "what": "one periodic stack of amorphous Nb₂O₅ and monolayer MoS₂, with two interfaces", "formula": "Mo12Nb32H8O84S24", "method": "A stack is periodic, with one perfect trigonal prismatic sheet of 12 formula units between the two faces of a film of the insulator. The film was melted and quenched alone by the learned potential PET-MAD, with every mass set to 25 u, and four hydrogens on each face, which extra anions balance (two H₂O in an oxide). Restraints kept it within 21 Å, the anions apart, and each hydrogen on an anion near its face. That potential, with D3's dispersion, laid the sheet on the film and set the stack's height. Then r²SCAN+rVV10 relaxed its atoms for up to about eight steps at Γ, and r²SCAN at one other k-point lined up the sheet and the film's middle by the potentials at their atoms. The insulator's edges are medians over 6 cells of the glass alone, which PET-MAD quenched and r²SCAN relaxed. They are from PBE0 with 1/ε∞ of exact exchange, in one snapshot of PET-MAD's zero-point and 300 K vibrations. The sheet is cut from the 2H crystal, as r²SCAN+rVV10 relaxes that. Its edges are the free sheet's in HSE06, each moved as spin–orbit coupling moves r²SCAN's. The code is our DFT code, but for the crystal, the spin–orbit shifts and the glass's ε∞, which are VASP's.", "check_against_measurements": {"summary": "This method failed its check, against 20 barriers for holes by photoemission on MoS₂ and WS₂ of one or more layers. A change of insulator was 1.31 eV off (root mean square), where 0.5 was allowed and predicting no change gives 1.28. The values were 1.0 eV off, and the worst, one each of TiO₂ and ZnO, 2.5 eV. Three changes of channel on silica were 0.95 eV off, against 0.57. Six conduction edges by internal photoemission were from 0.4 eV too low to 1.4 eV too high. These figures are from before hydrogen was tethered to the anions in the melt. The channel's gap, which the barrier for electrons subtracts, is unchecked, as are the density, the permittivity and the bonds.", "properties": {}}, "caveats": ["The barriers rest on the dipoles of the film's faces, which the potential and the assumed amount of hydrogen set, and the standard errors leave that out. The potential feels no long-range field, and nothing keeps a film unpolarised. So a stack's barriers are for the film's middle, between faces whose own can differ by 2 eV. An insulator that is grown on a sheet may meet it quite differently, and its screening of the sheet's gap isn't included.", "A stack has a gap if r²SCAN gives it over 0.3 eV at its one k-point. The others are averaged in, and the mean is unsound if they are the majority.", "By our own rule, a cell is partly crystallised if its cations' strongest Bragg peak is over half a perfect crystal's. Glassy ones have 0.15 to 0.4 of it, and some lie between.", "The hybrid's gaps of these glasses can miss those of real films by about 2 eV either way. Silica's is 9.9 eV against a measured 8.9 (Afanas'ev and Stesmans, 2000).", "The quick quench leaves defects in some films, such as molecules of water, or silicon with under four anions."], "this_stack": {"electron_barrier_ev": -0.019, "hole_barrier_ev": 3.199, "r2scan_gap_at_one_k_point_ev": 1.237}, "mean_of_all_stacks": {"electron_barrier_ev": 0.379, "hole_barrier_ev": 2.801, "percent_with_a_gap": 100.0}, "partly_crystallised": false, "strongest_bragg_peak_of_the_cations": 0.354, "closest_pair_across_without_hydrogen": {"atoms": "S–O", "angstrom": 2.76}, "hydrogens_on_no_anion": 0, "oxygens_with_two_or_more_hydrogens": 1, "quench_ps": 14.1, "structure_from_learned_potential": {"lattice_angstrom": [[11.0, 0.0, 0.0], [-5.5, 9.526, 0.0], [0.0, 0.0, 26.045]], "sites_fractional": [["Mo", 0.1583, 0.6535, 0.0618], ["S", 0.8249, 0.321, 0.0014], ["S", 0.82, 0.3185, 0.1199], ["Mo", 0.3232, 0.9864, 0.0612], ["S", 0.9916, 0.6537, 0.0018], ["S", 0.9903, 0.6528, 0.1211], ["Mo", 0.1571, 0.1527, 0.0613], ["S", 0.8245, 0.8203, 0.0017], ["S", 0.8249, 0.8202, 0.1211], ["Mo", 0.3247, 0.4864, 0.0614], ["S", 0.9905, 0.1531, 0.0018], ["S", 0.9909, 0.1535, 0.1214], ["Mo", 0.4904, 0.82, 0.0617], ["S", 0.1576, 0.4858, 0.0029], ["S", 0.1594, 0.4874, 0.1211], ["Mo", 0.4898, 0.3193, 0.0609], ["S", 0.1568, 0.9862, 0.0017], ["S", 0.1571, 0.9868, 0.121], ["Mo", 0.6577, 0.6536, 0.0615], ["S", 0.3232, 0.3193, 0.0015], ["S", 0.324, 0.3193, 0.1209], ["Mo", 0.8241, 0.9863, 0.0616], ["S", 0.491, 0.654, 0.0018], ["S", 0.4909, 0.6535, 0.1212], ["Mo", 0.6557, 0.1523, 0.0604], ["S", 0.324, 0.8199, 0.0019], ["S", 0.3242, 0.8212, 0.1214], ["Mo", 0.8232, 0.4864, 0.061], ["S", 0.489, 0.1526, 0.001], ["S", 0.4903, 0.1536, 0.1205], ["Mo", 0.9909, 0.8201, 0.0614], ["S", 0.6568, 0.4868, 0.0014], ["S", 0.6563, 0.4858, 0.1207], ["Mo", 0.9904, 0.3196, 0.0618], ["S", 0.6568, 0.9845, 0.0018], ["S", 0.6575, 0.9879, 0.1211], ["O", 0.8134, 0.1907, 0.544], ["O", 0.4364, 0.3261, 0.8059], ["O", 0.9787, 0.3723, 0.2053], ["Nb", 0.1624, 0.3298, 0.4215], ["O", 0.5994, 0.9132, 0.4632], ["Nb", 0.8113, 0.5945, 0.4548], ["O", 0.1647, 0.8785, 0.6398], ["O", 0.9715, 0.5783, 0.8427], ["O", 0.6666, 0.6219, 0.4327], ["O", 0.8168, 0.5222, 0.7541], ["Nb", 0.6035, 0.059, 0.3072], ["O", 0.0372, 0.3936, 0.4059], ["O", 0.5648, 0.3118, 0.7189], ["O", 0.2468, 0.6691, 0.7994], ["O", 0.0502, 0.7259, 0.3398], ["O", 0.7142, 0.1415, 0.9015], ["O", 0.2385, 0.467, 0.4821], ["Nb", 0.5167, 0.6612, 0.5985], ["Nb", 0.7871, 0.5742, 0.5972], ["O", 0.698, 0.5505, 0.8324], ["O", 0.0138, 0.6197, 0.4451], ["O", 0.3375, 0.4136, 0.3936], ["O", 0.5903, 0.9916, 0.8089], ["Nb", 0.6574, 0.3248, 0.3786], ["O", 0.7996, 0.1848, 0.7528], ["O", 0.6696, 0.1442, 0.6357], ["Nb", 0.2494, 0.2783, 0.7835], ["Nb", 0.4726, 0.3727, 0.6704], ["Nb", 0.322, 0.0124, 0.6699], ["O", 0.7028, 0.6801, 0.334], ["O", 0.551, 0.4103, 0.3622], ["Nb", 0.6684, 0.0031, 0.5279], ["O", 0.8592, 0.6377, 0.2501], ["O", 0.4318, 0.7748, 0.8866], ["Nb", 0.5337, 0.573, 0.3754], ["O", 0.4606, 0.6645, 0.4221], ["Nb", 0.6286, 0.7425, 0.7283], ["O", 0.3083, 0.7736, 0.4758], ["O", 0.5141, 0.7258, 0.7807], ["O", 0.6996, 0.6912, 0.6074], ["O", 0.9498, 0.3148, 0.8379], ["O", 0.2763, 0.9589, 0.4404], ["O", 0.9696, 0.2523, 0.6434], ["O", 0.1698, 0.1012, 0.8187], ["O", 0.0224, 0.4885, 0.3003], ["Nb", 0.9841, 0.5861, 0.7048], ["Nb", 0.9597, 0.2848, 0.7184], ["Nb", 0.0059, 0.5312, 0.3699], ["Nb", 0.8407, 0.2871, 0.608], ["O", 0.0691, 0.2159, 0.7453], ["O", 0.8273, 0.5491, 0.3708], ["O", 0.7233, 0.4008, 0.4494], ["O", 0.0512, 0.7512, 0.7547], ["O", 0.1211, 0.7318, 0.5465], ["O", 0.6692, 0.2678, 0.8216], ["Nb", 0.9127, 0.3074, 0.2655], ["O", 0.9554, 0.912, 0.3088], ["O", 0.3265, 0.3372, 0.7155], ["O", 0.8857, 0.9759, 0.409], ["Nb", 0.2291, 0.7447, 0.6024], ["O", 0.3752, 0.1844, 0.6397], ["O", 0.0031, 0.8356, 0.841], ["Nb", 0.4232, 0.8175, 0.8231], ["Nb", 0.97, 0.9812, 0.4749], ["Nb", 0.1702, 0.9334, 0.7983], ["O", 0.6311, 0.4172, 0.6176], ["O", 0.245, 0.0271, 0.7334], ["O", 0.3325, 0.6673, 0.5729], ["Nb", 0.887, 0.7154, 0.3162], ["Nb", 0.1302, 0.8107, 0.4773], ["Nb", 0.4627, 0.976, 0.4437], ["O", 0.5852, 0.5642, 0.7066], ["O", 0.5678, 0.1573, 0.4227], ["O", 0.1739, 0.5537, 0.8973], ["O", 0.6141, 0.8955, 0.5888], ["Nb", 0.1051, 0.4961, 0.831], ["O", 0.6698, 0.8125, 0.2271], ["O", 0.9049, 0.6527, 0.6554], ["O", 0.0963, 0.9418, 0.5143], ["O", 0.8809, 0.4602, 0.581], ["O", 0.9732, 0.183, 0.2823], ["O", 0.5285, 0.6573, 0.5258], ["O", 0.3981, 0.916, 0.6186], ["O", 0.4229, 0.4765, 0.6193], ["Nb", 0.8668, 0.6804, 0.8023], ["O", 0.0948, 0.1929, 0.3671], ["O", 0.4588, 0.9109, 0.3709], ["O", 0.7989, 0.7785, 0.762], ["O", 0.8746, 0.3985, 0.6783], ["O", 0.8131, 0.3237, 0.3486], ["O", 0.5214, 0.0406, 0.5176], ["Nb", 0.3794, 0.6482, 0.485], ["O", 0.8492, 0.0276, 0.8391], ["O", 0.7122, 0.9381, 0.7019], ["O", 0.3144, 0.9272, 0.8284], ["O", 0.2141, 0.6401, 0.3696], ["O", 0.7154, 0.1775, 0.2533], ["Nb", 0.3609, 0.7408, 0.3239], ["O", 0.0975, 0.1766, 0.4694], ["O", 0.4803, 0.9013, 0.2727], ["Nb", 0.6232, 0.3782, 0.7875], ["O", 0.4612, 0.9765, 0.7088], ["O", 0.047, 0.4686, 0.7499], ["O", 0.8135, 0.6253, 0.5255], ["O", 0.8281, 0.9561, 0.5169], ["O", 0.4959, 0.7398, 0.6661], ["O", 0.7419, 0.0273, 0.3379], ["O", 0.2281, 0.4099, 0.818], ["O", 0.9603, 0.8055, 0.4422], ["O", 0.4528, 0.6386, 0.3212], ["Nb", 0.5784, 0.955, 0.6625], ["O", 0.1435, 0.6302, 0.6603], ["O", 0.246, 0.6884, 0.2653], ["Nb", 0.9257, 0.0482, 0.3408], ["O", 0.5387, 0.1782, 0.3284], ["Nb", 0.7649, 0.1388, 0.8322], ["H", 0.9253, 0.6361, 0.2261], ["H", 0.152, 0.6051, 0.2707], ["H", 0.6446, 0.7364, 0.2508], ["H", 0.5963, 0.8353, 0.2315], ["H", 0.2694, 0.6341, 0.9032], ["H", 0.6569, 0.1813, 0.9108], ["H", 0.9427, 0.0411, 0.8405], ["H", 0.9819, 0.6069, 0.8782]]}, "structure_after_r2scan": {"lattice_angstrom": [[11.0, 0.0, 0.0], [-5.5, 9.526, 0.0], [0.0, 0.0, 26.045]], "sites_fractional": [["Mo", 0.1515, 0.6205, 0.0671], ["S", 0.8203, 0.2895, 0.0064], ["S", 0.8145, 0.285, 0.1251], ["Mo", 0.3177, 0.9541, 0.0663], ["S", 0.9856, 0.6212, 0.0065], ["S", 0.9844, 0.6218, 0.1263], ["Mo", 0.1515, 0.1212, 0.0668], ["S", 0.8181, 0.788, 0.0065], ["S", 0.8188, 0.788, 0.1265], ["Mo", 0.3189, 0.4545, 0.067], ["S", 0.985, 0.1215, 0.0068], ["S", 0.9846, 0.1208, 0.127], ["Mo", 0.4846, 0.7875, 0.0666], ["S", 0.152, 0.4535, 0.0076], ["S", 0.1526, 0.4542, 0.127], ["Mo", 0.4851, 0.2879, 0.0663], ["S", 0.1513, 0.955, 0.0064], ["S", 0.1515, 0.9541, 0.1266], ["Mo", 0.6519, 0.6214, 0.0666], ["S", 0.3179, 0.2879, 0.0067], ["S", 0.319, 0.2875, 0.1267], ["Mo", 0.8181, 0.9545, 0.0666], ["S", 0.4848, 0.6209, 0.0067], ["S", 0.4858, 0.6218, 0.1269], ["Mo", 0.6509, 0.1205, 0.0653], ["S", 0.3171, 0.7864, 0.0069], ["S", 0.3183, 0.7882, 0.1267], ["Mo", 0.8181, 0.4545, 0.0665], ["S", 0.4839, 0.1208, 0.0057], ["S", 0.4853, 0.1208, 0.1259], ["Mo", 0.9849, 0.7883, 0.0663], ["S", 0.6519, 0.455, 0.0064], ["S", 0.6515, 0.4542, 0.1265], ["Mo", 0.9849, 0.2877, 0.0671], ["S", 0.6511, 0.9527, 0.0061], ["S", 0.6509, 0.9556, 0.1262], ["O", 0.8057, 0.1973, 0.5448], ["O", 0.43, 0.3369, 0.8046], ["O", 0.9644, 0.4235, 0.2117], ["Nb", 0.1724, 0.3375, 0.4132], ["O", 0.5871, 0.9124, 0.4599], ["Nb", 0.8046, 0.5908, 0.4513], ["O", 0.1627, 0.8912, 0.6407], ["O", 0.971, 0.5959, 0.8446], ["O", 0.6496, 0.5997, 0.4284], ["O", 0.8123, 0.533, 0.7564], ["Nb", 0.6088, 0.0727, 0.3026], ["O", 0.0379, 0.4012, 0.41], ["O", 0.564, 0.3245, 0.719], ["O", 0.2404, 0.6758, 0.8002], ["O", 0.0744, 0.7509, 0.3472], ["O", 0.7021, 0.1355, 0.9023], ["O", 0.2714, 0.4946, 0.4673], ["Nb", 0.5072, 0.6717, 0.5967], ["Nb", 0.7833, 0.5871, 0.5959], ["O", 0.6918, 0.5613, 0.8333], ["O", 0.0162, 0.6254, 0.4485], ["O", 0.3476, 0.4163, 0.3832], ["O", 0.5848, 0.0028, 0.8082], ["Nb", 0.6619, 0.3279, 0.3719], ["O", 0.7933, 0.1929, 0.7527], ["O", 0.6668, 0.1563, 0.6368], ["Nb", 0.2416, 0.2873, 0.783], ["Nb", 0.472, 0.3843, 0.6708], ["Nb", 0.3211, 0.0246, 0.6705], ["O", 0.7261, 0.6932, 0.3325], ["O", 0.5662, 0.4154, 0.3451], ["Nb", 0.6651, 0.0104, 0.5258], ["O", 0.895, 0.6463, 0.2521], ["O", 0.4315, 0.7873, 0.8848], ["Nb", 0.5462, 0.5732, 0.3619], ["O", 0.4816, 0.6911, 0.4005], ["Nb", 0.6294, 0.7543, 0.7277], ["O", 0.3128, 0.7795, 0.473], ["O", 0.5097, 0.7346, 0.7785], ["O", 0.6957, 0.7003, 0.6027], ["O", 0.938, 0.3297, 0.8384], ["O", 0.2709, 0.9617, 0.4384], ["O", 0.9646, 0.2649, 0.6432], ["O", 0.1624, 0.1127, 0.8179], ["O", 0.0199, 0.4809, 0.3109], ["Nb", 0.9751, 0.5946, 0.7061], ["Nb", 0.9524, 0.2963, 0.7187], ["Nb", 0.042, 0.5581, 0.3775], ["Nb", 0.8389, 0.301, 0.6073], ["O", 0.0673, 0.2299, 0.7433], ["O", 0.8437, 0.548, 0.3668], ["O", 0.7378, 0.4008, 0.4431], ["O", 0.0468, 0.7651, 0.7557], ["O", 0.1256, 0.7484, 0.5463], ["O", 0.6614, 0.2762, 0.8223], ["Nb", 0.9061, 0.3174, 0.2652], ["O", 0.9737, 0.9198, 0.3045], ["O", 0.3254, 0.3484, 0.7145], ["O", 0.9034, 0.9856, 0.3983], ["Nb", 0.2244, 0.754, 0.6052], ["O", 0.3754, 0.1961, 0.6397], ["O", 0.9981, 0.8508, 0.8416], ["Nb", 0.4202, 0.8278, 0.8217], ["Nb", 0.9666, 0.9894, 0.4647], ["Nb", 0.1644, 0.9435, 0.7976], ["O", 0.633, 0.4276, 0.6166], ["O", 0.2445, 0.0419, 0.7337], ["O", 0.3234, 0.6696, 0.5824], ["Nb", 0.914, 0.7255, 0.3165], ["Nb", 0.1266, 0.8178, 0.4776], ["Nb", 0.4587, 0.9862, 0.4391], ["O", 0.5863, 0.5757, 0.7054], ["O", 0.5552, 0.1693, 0.4187], ["O", 0.1663, 0.5596, 0.8995], ["O", 0.6136, 0.9096, 0.5878], ["Nb", 0.1007, 0.5066, 0.8327], ["O", 0.7315, 0.8664, 0.2444], ["O", 0.8997, 0.6624, 0.6556], ["O", 0.0886, 0.9499, 0.5094], ["O", 0.8882, 0.4764, 0.582], ["O", 0.9699, 0.187, 0.2688], ["O", 0.5226, 0.6833, 0.5223], ["O", 0.3956, 0.925, 0.6194], ["O", 0.4261, 0.4879, 0.6168], ["Nb", 0.8629, 0.6916, 0.805], ["O", 0.0802, 0.2135, 0.3571], ["O", 0.4634, 0.9203, 0.3697], ["O", 0.7977, 0.7883, 0.7623], ["O", 0.8676, 0.4087, 0.6789], ["O", 0.7833, 0.2881, 0.3365], ["O", 0.5233, 0.0522, 0.5135], ["Nb", 0.4089, 0.6781, 0.467], ["O", 0.8508, 0.0463, 0.8361], ["O", 0.7121, 0.9496, 0.7013], ["O", 0.3069, 0.9343, 0.8272], ["O", 0.2377, 0.6532, 0.3731], ["O", 0.7117, 0.1756, 0.2457], ["Nb", 0.3908, 0.7473, 0.3232], ["O", 0.1113, 0.1833, 0.4586], ["O", 0.4918, 0.897, 0.2729], ["Nb", 0.6182, 0.3892, 0.7888], ["O", 0.4583, 0.9845, 0.7092], ["O", 0.0392, 0.4788, 0.7511], ["O", 0.8022, 0.6164, 0.5222], ["O", 0.8264, 0.9769, 0.5058], ["O", 0.5014, 0.7514, 0.6648], ["O", 0.7448, 0.031, 0.3342], ["O", 0.2184, 0.4164, 0.8189], ["O", 0.9494, 0.8016, 0.4407], ["O", 0.4701, 0.6351, 0.3065], ["Nb", 0.579, 0.9692, 0.6624], ["O", 0.1385, 0.6432, 0.6642], ["O", 0.2527, 0.6807, 0.2727], ["Nb", 0.9254, 0.0548, 0.3258], ["O", 0.5235, 0.1707, 0.3241], ["Nb", 0.7581, 0.1495, 0.8338], ["H", 0.9489, 0.6236, 0.2284], ["H", 0.1594, 0.5988, 0.2796], ["H", 0.678, 0.7752, 0.2604], ["H", 0.6589, 0.8809, 0.23], ["H", 0.2595, 0.6396, 0.9072], ["H", 0.627, 0.1319, 0.9225], ["H", 0.9411, 0.0516, 0.8362], ["H", 0.988, 0.6285, 0.8798]]}, "definitions": "The barrier for holes is the channel's valence edge less the insulator's, and that for electrons is the insulator's conduction edge less the channel's. By our own rule, the glass's valence edge passes over one filled level for every 20 anions, which in oxides usually puts it 0.2 to 0.7 eV under the highest, and with nitrogen can put it further. Its conduction edge passes over up to as many empty levels that are spread over fewer than ten atoms.", "run_times": ["r²SCAN and HSE06 on the channel in our DFT code, 2 runs (3 to 12 atoms): 8 to 30 s each on 16 vCPUs (AMD EPYC, Intel Xeon).", "melt, quench and vibrations of the glass with PET-MAD, 6 runs (98 atoms): 1,696 to 1,790 s each on 4 vCPUs (Intel Xeon).", "r²SCAN relaxation of the glass in our DFT code, 6 runs (98 atoms): 217 to 749 s each on 16 vCPUs (AMD EPYC, Intel Xeon).", "levels of the glass in our DFT code, once with HSE06 and twice with dielectric-dependent PBE0, 6 runs (98 atoms): 242 to 459 s each on 16 vCPUs (AMD EPYC).", "melt and quench of the film with PET-MAD, 16 runs (124 atoms): 790 to 2,065 s each on 4 vCPUs (AMD EPYC, Intel Xeon).", "relaxation of the sheet on the film with PET-MAD and D3, 16 runs (160 atoms): 297 to 2,039 s each on 4 vCPUs (AMD EPYC, Intel Xeon).", "r²SCAN+rVV10 relaxation of the stack in our DFT code, 16 runs (160 atoms): 59 to 132 s each on 16 vCPUs (AMD EPYC, Intel Xeon)."]}